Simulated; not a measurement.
{"formula": "LuMnRh2", "space_group": "Fm-3m", "property": "relaxed structure and formation energy", "method": {"name": "r²SCAN", "program": "dft", "known_error": "On magnetic metals in our tests, it missed measured formation enthalpies by 0.08 eV per atom and volumes by 2% on average. Its competing phases and elements may have used any of our builds. Put on one zero, their energies agreed within 0.13 meV per atom in nine of ten, but about one magnetic run in fifty ended in another state."}, "notes": ["A learned potential took the relaxation's first steps, and DFT finished it. No distortion of lower symmetry was looked for, except any that an order of spins or orbitals brings, so the crystal may be unstable against one.", "The hull is built from a list of measured and predicted phases of these elements, in the same method. Most of those were relaxed by a learned potential and then loosely by DFT, which in a few left the potential's cell as it was.", "In our tests the cohesive energies of 22 transition metals missed by 0.4 eV per atom on average, and a compound carries its elements' errors in proportion.", "The states at the Fermi level are averaged over about 0.1 eV.", "The formation energy is relative to hcp Lu (ferromagnetic in r²SCAN, unlike the real metal; the moments lower that metal by about 25 meV per Lu atom), antiferromagnetic δ-Mn (lower in r²SCAN than its usual form) and fcc Rh.", "Our list of phases has no other structure of this formula, so none was compared.", "The relaxed crystal is itself among the listed phases, one from the Materials Project.", "r²SCAN can give a metal moments that are too large, or that the real one lacks, and can choose the wrong order."], "values": {"formation_energy_eV_per_atom": -0.725, "energy_above_hull_meV_per_atom": 0, "cohesive_energy_eV_per_atom": 5.34, "band_gap_eV": 0.0, "states_at_fermi_level_per_eV_per_atom": 0.5, "unenhanced_sommerfeld_coefficient_mJ_per_K2_per_mol_of_atoms": 1.19, "density_g_per_cm3": 11.13, "volume_Å3_per_atom": 16.25, "magnetic_order": "ferromagnetic", "kind_of_order_is_decided_in_this_method": true, "net_moment_μB_per_formula_unit": 4.61, "dimensions_of_bonding": 3, "is_polar": false, "nearest_neighbours_Å": {"Lu–Rh": 2.76, "Mn–Rh": 2.76}, "neighbours": {"Lu": "8 Rh at 2.76 Å and 6 Mn at 3.19 Å", "Mn": "8 Rh at 2.76 Å and 6 Lu at 3.19 Å", "Rh": "4 Mn at 2.76 Å, 4 Lu at 2.76 Å and 6 Rh at 3.19 Å"}, "lowest_mixture_of_other_formulas": [{"formula": "Lu5MnRh6", "space_group": "Immm", "share_of_atoms": 0.6, "formation_energy_eV_per_atom": -0.923, "structure_is_by_analogy": true}, {"formula": "MnRh", "space_group": "Pm-3m", "share_of_atoms": 0.4, "formation_energy_eV_per_atom": -0.42, "structure_is_from": "the Materials Project"}], "energy_above_that_mixture_meV_per_atom": -4}, "structure": {"cell": {"a": 6.382}, "sites": [["Lu", "4a", 0, 0, 0], ["Mn", "4b", 0.5, 0.5, 0.5], ["Rh", "8c", 0.25, 0.25, 0.25]], "relaxed_in": "r²SCAN", "before_relaxation": {"source": "a calculated one from the Alexandria database", "space_group": "Fm-3m", "cell": {"a": 6.404}, "sites": [["Lu", "4a", 0, 0, 0], ["Mn", "4b", 0.5, 0.5, 0.5], ["Rh", "8c", 0.25, 0.25, 0.25]]}}, "run_times": {"relaxation_and_ground_state": ["The learned potential PET-OMat, first guess at the structure, which DFT may not use (4 atoms): 10 s on 4 vCPUs (AMD EPYC).", "r²SCAN single point, 7 runs (spin-polarised): from 7 s (4 atoms, 5×5×5 k-mesh) to 47 s (16 atoms, 128 k-points, light settings) on 4 vCPUs (Intel Xeon), summing to 2.3 min.", "r²SCAN single point (8 atoms, 864 k-points, spin-polarised): 10 s on 16 vCPUs (AMD EPYC).", "r²SCAN relaxation (4 atoms, 9×9×9 k-mesh, spin-polarised, 5 steps): 16 s on 4 vCPUs (Intel Xeon).", "r²SCAN relaxation, 2 runs (spin-polarised): 12 s (8 atoms, 256 k-points, 5 steps) and 16 s (4 atoms, 15×15×15 k-mesh, 4 steps) on 16 vCPUs (Intel Xeon).", "r²SCAN single point with band energies, 4 runs (4 atoms, 15×15×15 k-mesh, spin-polarised): from 26 s (bands at 26 k-points) to 35 s (bands at 132 k-points) on 4 vCPUs (Intel Xeon), summing to 1.9 min.", "Together these used 29 vCPU-minutes."]}}